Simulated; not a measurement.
{"formula": "CaGa2O4", "space_group": "P2_1/c", "property": "vacancy", "of": {"defect": "Ga vacancy", "charge": 0}, "method": {"name": "r²SCAN supercell, relaxed in a fixed cell", "program": "dft", "known_error": "In 25 pure metals the vacancy's energy was 0.3 eV from the measured one on average and up to 1.1 eV off, and five vacancies other than O's in compounds with a gap were 0.2 to 1.1 eV too low; no alloy or metallic compound was checked, and of magnetic compounds only two oxides, whose O vacancies were 0.3 and 0.9 eV too high."}, "notes": ["Only the neutral defect was calculated, though in a crystal with a gap a charged one may cost less.", "An element's sites are numbered in the order in which the structure lists them.", "The remaining notes are on the crystal's structure and ground state.", "The gap in r²SCAN is typically 20 to 30% too narrow, by our tests."], "structure": {"cell": {"a": 7.967, "b": 8.807, "c": 10.588, "beta": 94.86}, "sites": [["Ca", "4e", -0.0009, 0.2127, 0.1297], ["Ca", "4e", 0.4615, 0.236, 0.1468], ["Ga", "4e", 0.1749, 0.554, 0.1392], ["Ga", "4e", 0.2356, 0.059, 0.3698], ["Ga", "4e", 0.2898, 0.6096, 0.6177], ["Ga", "4e", 0.3011, 0.0951, 0.8907], ["O", "4e", 0.029, 0.5285, 0.825], ["O", "4e", 0.1362, 0.7426, 0.0702], ["O", "4e", 0.2085, 0.0703, 0.044], ["O", "4e", 0.2317, 0.2454, 0.2856], ["O", "4e", 0.2753, 0.0848, 0.5411], ["O", "4e", 0.2752, 0.587, 0.303], ["O", "4e", 0.3723, 0.5633, 0.7819], ["O", "4e", 0.4871, 0.6639, 0.5525]], "relaxed_in": "r²SCAN", "starting_structure": "a measured one from the Crystallography Open Database"}, "values": {"formation_energy_with_its_atom_put_in_its_element_eV": null, "element_as": null, "change_of_net_moment_muB": null}, "ground_state": {"method": "r²SCAN", "program": "dft", "energy_above_hull_meV_per_atom": 1, "magnetic_order": "none"}, "notes_on_the_results": {"notes": ["Its energy isn't settled. Of the 70 atoms over 5.0 Å away, it moves 4 by more than the 0.5 Å that is allowed. The largest such move is O's 1.97 Å, so the supercell may be too small for it, or the crystal unstable. In a supercell of 112 atoms that repeats every 11.9 Å, the calculation gave 8.42 eV for the vacancy on Ga3, against α-Ga (space group Cmce). The cell's net moment changed by 1.00 μB. A lone vacancy's energy in this crystal may be very different, so nothing here counts as a value. A learned potential (PET-OMat) gave DFT its first guess. 24 further starting structures for DFT, on three of the sites, had a new bond between two of the vacancy's anions, or one anion moved into the empty site. One of the first kind gave the lowest form. Such a starting structure might lower another site too."]}, "run_times": {"this_property": ["The learned potential PET-OMat, relaxations of a supercell with a vacancy (111 atoms, 4 defect positions): 3.0 min on 16 vCPUs (Intel Xeon).", "r²SCAN relaxation in a fixed cell, 69 runs (9 k-points): from 2.0 min (111 atoms, 9 steps) to 13 min (111 atoms, spin-polarised, 16 steps) on 16 vCPUs, summing to 6.2 h.", "r²SCAN single point, 76 runs: from 16 s (56 atoms, 24 k-points) to 7.2 min (111 atoms, 9 k-points, spin-polarised) on 16 vCPUs, summing to 3.5 h.", "Together these used 156 vCPU-hours.", "Its runs, timed or not, include those on the perfect crystal, but not any shared ones behind its element's energy."]}}